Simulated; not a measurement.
{"formula": "B4C", "space_group": "R-3m", "property": "the band gap in LAK, TASK, mTASK or HLE17, semilocal stand-ins for a hybrid", "method": {"name": "a meta-GGA made for gaps, starting from the crystal as relaxed in r²SCAN", "program": "VASP 6.6.1", "settings": {"functional": "mTASK"}, "run_in": "mTASK", "in_general": "Each meta-GGA is self-consistent on the ground state's structure and magnetic order, without spin–orbit coupling. In our tests against measured gaps, mean errors for s–p semiconductors and wide-gap insulators were: TASK +0.1 and −0.5 eV, mTASK +0.4 and +0.5, LAK −0.2 and −2.4, HLE17 −0.3 and −1.7, and r²SCAN −0.6 and −2.5. All were low for oxides with empty d shells, and TASK averaged −0.7 in oxides and fluorides. VASP gives the levels, and our own scripts find the band edges. Any check in GPAW calls Libxc through a wrapper of our own for LAK and HLE17, and makes some of its PAW files afresh.", "caveats": ["This is the ideal B₁₂(CCC) structure that was first published. Real boron carbide has mostly B₁₁C icosahedra and C–B–C chains, and a model of that is calculated apart."]}, "structure": {"cell": {"a": 5.632, "c": 12.076}, "sites": [["B", "18h", 0.1079, 0.8921, 0.3861], ["B", "18h", 0.166, 0.834, 0.1404], ["C", "3a", 0, 0, 0], ["C", "6c", 0, 0, 0.1098]], "relaxed_in": "r²SCAN", "starting_structure": "a calculated one from the Materials Project"}, "values": {"band_gap_in_mTASK_in_eV": 2.22, "excess_of_the_least_direct_gap_over_the_band_gap_in_mTASK_in_eV": 0.08}, "notes_on_the_results": {"notes": ["Band gap in mTASK, by VASP, on the structure that r²SCAN gave: 2.22 eV, indirect, from a point near k = (0.3, 0, 0.26) to a point near k = (0.54, 0, 0.17). The least direct gap is 2.30 eV, at the zone-boundary point k = (0.5, 0, 0.5). Here k is in the reciprocal axes of the conventional cell.", "Band gap in r²SCAN itself, by our DFT code in the ground state: 1.79 eV, indirect, from a point near k = (0.33, 0, 0.29) to a point near k = (0.54, 0, 0.17)."]}, "run_times": {"this_calculation": ["VASP, mTASK ground state and band-edge search (15 atoms, 80 k-points): 79 s on 16 vCPUs (AMD EPYC)."]}}